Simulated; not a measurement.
{"formula": "In3S4", "space_group": "Fd-3m", "property": "surface energy and work function", "of": {"face": "(1 1 1)", "terminations": ["In, with In at 0.80 Å and 3 S at 1.65 Å beneath it as cut", "In, with 3 S at 0.85 Å beneath it as cut"]}, "method": {"name": "r²SCAN on a slab", "program": "dft", "known_error": "In our r²SCAN tests, work functions were 0.2 eV too low on average and up to 0.7 (37 faces of 16 crystals), and five elements' mean surface energies within 21% of measurement; compounds' are untested."}, "notes": ["The surface stress is rough: in our test on one face of a metal, it went from 0.8 to 1.9 N/m with the mesh and the thickness.", "The cut breaks 9.5 In–S (2.55 to 2.67 Å) bonds per nm², for the two new faces together.", "The slab's two sides differ, so its energy and stress are their means, and any pair of numbers is in the order of the terminations.", "The slab is bare and stoichiometric. A learned potential (PET-OMat) chose its cut and starting positions, from which r²SCAN relaxed it, with its middle held. A reconstruction may have been missed, and no other thickness was tried.", "The remaining notes are on the crystal's structure and ground state.", "A real form can lie above another if it is made at high pressure or temperature. DFT can also misrank two forms, as r²SCAN puts rutile above anatase, and hcp Co above bcc."], "caution": "Some of these results are doubtful; see the notes after them.", "structure": {"origin_choice": 2, "cell": {"a": 11.048}, "sites": [["In", "8a", 0.125, 0.125, 0.125], ["In", "16d", 0.5, 0.5, 0.5], ["S", "32e", 0.2584, 0.2584, 0.2584]], "relaxed_in": "r²SCAN", "starting_structure": "a calculated one from the Materials Project", "slab": {"atoms": 28, "thickness_A": 12.8, "surface_cell": {"a": 7.81, "b": 7.81, "gamma": 120.0}}}, "values": {"mean_surface_energy_J_per_m2": 0.047, "work_function_eV": [5.33, 5.03], "mean_tensile_surface_stress_averaged_over_directions_N_per_m": 1.5, "outer_atoms_move_out_from_slab_middle_A": [{"In": 0.15}, {"In": -1.18}]}, "ground_state": {"method": "r²SCAN", "program": "dft", "energy_above_hull_meV_per_atom": 74, "magnetic_order": "none"}, "notes_on_the_results": {"notes": ["Relaxing moves In atoms by up to 1.2 Å, so the values are of a face that has rearranged, and may no longer end as it was cut.", "The surface energy is so low that long-range dispersion forces, which r²SCAN lacks, may add much to it.", "The atoms of so soft a crystal can stay where the learned potential left them, with forces under the limit, so the outer atoms' moves are unsure.", "Another cut of this face gives 0.033 J/m².", "The remaining notes are on the crystal's structure and ground state.", "Another structure of this formula, one from Alexandria in space group R-3m, lies 17 meV per atom below the crystal."]}, "run_times": {"this_property": ["The learned potential PET-OMat, first guess at the structure, which DFT may not use (14 atoms): 10 s on 4 vCPUs (Intel Xeon).", "The learned potential PET-OMat, screening and relaxations of candidate slabs, 3 runs (at most 112 atoms): from 84 s (1 face) to 4.6 min (8 faces) on 16 vCPUs, summing to 9.2 min.", "r²SCAN relaxation in a fixed cell, 5 runs (cell with vacuum): from 2.4 min (28 atoms, 25 k-points, 4 steps) to 33 min (112 atoms, 9 k-points, 7 steps) on 16 vCPUs, summing to 57 min.", "r²SCAN single point, 7 runs: from 31 s (28 atoms, 49 k-points, cell with vacuum) to 2.6 min (56 atoms, 28 k-points, cell with vacuum) on 16 vCPUs (AMD EPYC), summing to 9.1 min.", "r²SCAN single point, 2 runs (14 atoms): 40 s (539 k-points) and 45 s (588 k-points) on 4 vCPUs (AMD EPYC).", "r²SCAN single point (112 atoms, 16 k-points, cell with vacuum): 3.2 min on 32 vCPUs (AMD EPYC).", "r²SCAN single point with band energies (56 atoms, 28 k-points, bands at 14 k-points, cell with vacuum): 6.0 min on 16 vCPUs (Intel Xeon).", "Together these used 24 vCPU-hours.", "These runs were for 5 cuts of its faces together."]}}